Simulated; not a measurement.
{"formula": "TbAgAs2", "space_group": "Pnma", "property": "orbital make-up of the electronic states", "method": {"name": "r²SCAN, with Löwdin's projections of the states", "program": "our DFT code", "known_error": "In our tests on 61 crystals, our DFT code and VASP agreed within 0.05 eV on a centre and 1 point on a share nine times in ten, but another choice of orbitals often changes a share by 10 to 60% of itself, and typically moves a centre by 0.1 eV, or by 0.3 for an early metal's d and 0.7 for a metal's p."}, "notes": ["Our DFT code projects the states on free atoms' orbitals, made orthogonal by Löwdin's method, and our own script averages over energy, so counts and shares are approximate.", "A shell's centre is the mean energy of the middle 80% of its filled states, over all its element's atoms, and its marks are the means around their 10% and 90% points. Its count includes its share of the bonds, so a formally empty shell has one too.", "Energies are from the Fermi level, and states are counted down to −12 eV, or −17 for Tb 5d, As 4s and As 4p. A shell may have gaps between its marks, so its centre is a mean and needn't be a level. Weight in a distant band can pull a mark far out, and the centre too.", "Densities of states are of both spins, and are converged to about 5%, except beside narrow peaks and in dips. Those at the Fermi level are averaged over about 0.1 eV, so beside a steep edge they take in its tail.", "The rest of the states lies in shells that aren't named, such as most elements' outer s, or in no orbital, as between the atoms. Most metals' empty p shells aren't projected on, so their neighbours' counts and shares take in part of that weight.", "The d shell of Tb is wide enough to take in part of the neighbours' states, so its weight in the filled states and at the Fermi level can be too high.", "The remaining notes are on the crystal's structure and ground state.", "Tb is calculated as trivalent, with its 4f electrons held in the core, so their moment and levels are left out. Its PAW file is pslibrary's, regenerated with an added f projector that was set by agreement with VASP."], "structure": {"cell": {"a": 21.023, "b": 3.956, "c": 3.975}, "sites": [["Tb", "4c", 0.1134, 0.25, 0.2326], ["Ag", "4c", 0.2499, 0.25, 0.7311], ["As", "4c", 0.0014, 0.25, 0.7077], ["As", "4c", 0.3425, 0.25, 0.232]], "relaxed_in": "r²SCAN", "starting_structure": "a calculated one from the Materials Project"}, "values": {"filled_shells": {"Tb 5d": {"electrons_per_atom": 2.1, "centre_eV": null, "lower_mark_eV": null, "upper_mark_eV": -0.8}, "Ag 4d": {"electrons_per_atom": 9.8, "centre_eV": -4.78, "lower_mark_eV": -5.9, "upper_mark_eV": -3.1}, "As 4s": {"electrons_per_atom": 1.6, "centre_eV": -10.86, "lower_mark_eV": -12.9, "upper_mark_eV": -6.3}, "As 4p": {"electrons_per_atom": 3.7, "centre_eV": -2.94, "lower_mark_eV": -6.0, "upper_mark_eV": -0.9}}, "states_at_the_fermi_level_per_eV_per_atom": 0.12, "mean_states_per_eV_per_atom_in_ranges_from_the_fermi_level": {"−1.5 to 0 eV": 0.48, "−0.3 to 0 eV": 0.11, "0 to 0.3 eV": 0.11, "0 to 1.5 eV": 0.17}, "shares_at_the_fermi_level_percent": {"As 4p": 66, "Tb 5d": 18, "Ag 4d": 7, "As 4s": 5, "the rest": 4}, "states_at_the_fermi_level_per_eV_per_atom_of_its_element": {"Tb 5d": 0.085, "Ag 4d": 0.031, "As 4s": 0.012, "As 4p": 0.15}}, "ground_state": {"method": "r²SCAN", "program": "our DFT code", "energy_above_hull_meV_per_atom": 29, "magnetic_order_without_4f_moments": "none"}, "notes_on_the_results": {"notes": ["Part of Tb 5d lies far down, among the s bands, which pull its lower mark down to −9.6 eV, and can pull its centre too, which comes out at −3.05 eV, so neither is given as a value.", "Within 1.5 eV of the Fermi level the density of states, per eV and atom and averaged over about 0.1 eV, is highest (0.80) at −1.25 eV. It stays above half of that from −2.58 to −0.48 eV, which reaches beyond those 1.5 eV. Within 1.5 eV of the Fermi level it is lowest (0.10) at +0.15 eV."]}, "run_times": {"this_property": ["Our DFT code, r²SCAN single point with density of states (16 atoms, 243 k-points, 1,156-point k-mesh for the density of states): 76 s on 16 vCPUs (AMD EPYC)."]}}